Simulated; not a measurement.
{"series": "Ions by the loss of NCO from MCl(NCO), in the gas", "what_changes": "the central atom, M", "about": "These values are gathered from the members' own records, and the series may have further members that aren't given here. A pair of members is compared in the methods that have both. The methods disagree on it if two put it in opposite orders, each by more than any stated margin, and it's otherwise too close to tell if one is within that margin. Signs are counted likewise. A percentage is null where the mean size is within the margin. Agreement between methods doesn't show that they're right.", "quantities": [{"quantity": "the threshold at 0 K of dissociative attachment, with the electron on what is lost, in eV", "methods_and_checks": ["A threshold is the least energy that an electron has to bring for the parts at rest, with no barrier or resonance calculated, and a negative one means that the step gives out energy. Single points in PySCF, in a triple-zeta basis with diffuse functions (quadruple zeta for CCSD(T)), on ωB97X-D3(BJ) structures, with a shared spin–orbit shift and, unless the value is vertical, zero-point energy. A member may never have been made. Each ion has the lowest form that any start reached. Other isomers weren't searched for, and may lie lower. Thresholds of attachment aren't checked against measurements."], "members": [{"member": "e⁻ + MgCl(NCO) → MgCl + NCO⁻", "ωB97M-V": 1.27, "PBE0-D3(BJ)": 1.16, "r²SCAN-D4": 1.2, "B2GP-PLYP-D3(BJ)": 1.2, "CCSD(T)": 1.21}, {"member": "e⁻ + AlCl(NCO) → AlCl + NCO⁻", "ωB97M-V": -0.54, "PBE0-D3(BJ)": -0.16, "r²SCAN-D4": 0.04, "B2GP-PLYP-D3(BJ)": -0.3, "CCSD(T)": -0.45}, {"member": "e⁻ + SiCl(NCO) → SiCl + NCO⁻", "ωB97M-V": 1.29, "PBE0-D3(BJ)": 1.26, "r²SCAN-D4": 1.27, "B2GP-PLYP-D3(BJ)": 1.22, "CCSD(T)": 1.14}, {"member": "e⁻ + SeCl(NCO) → SeCl + NCO⁻", "ωB97M-V": -1.05, "PBE0-D3(BJ)": -0.91, "r²SCAN-D4": -0.95, "B2GP-PLYP-D3(BJ)": -1.05, "CCSD(T)": -1.09}, {"member": "e⁻ + TeCl(NCO) → TeCl + NCO⁻", "ωB97M-V": -1.06, "PBE0-D3(BJ)": -0.93, "r²SCAN-D4": -0.96, "B2GP-PLYP-D3(BJ)": -1.02, "CCSD(T)": -1.07}], "agreement": {"margin": 0.05, "all methods": {"on_each_member's_sign": {"agree": 4, "disagree": 0, "too_close_to_tell": 1}, "on_each_pair's_order": {"agree": 8, "disagree": 1, "too_close_to_tell": 1}}, "PBE0-D3(BJ) against ωB97M-V": {"on_each_member's_sign": {"agree": 5, "disagree": 0}, "on_each_pair's_order": {"agree": 8, "disagree": 0, "too_close_to_tell": 2}, "mean_difference": 0.102, "mean_absolute_difference_as_percent_of_the_mean_size": 15.2, "mean_absolute_difference_in_changes_between_members_as_percent_of_their_mean_size": 16.4}, "r²SCAN-D4 against ωB97M-V": {"on_each_member's_sign": {"agree": 4, "disagree": 0, "too_close_to_tell": 1}, "on_each_pair's_order": {"agree": 8, "disagree": 0, "too_close_to_tell": 2}, "mean_difference": 0.138, "mean_absolute_difference_as_percent_of_the_mean_size": 16.7, "mean_absolute_difference_in_changes_between_members_as_percent_of_their_mean_size": 20.2}, "B2GP-PLYP-D3(BJ) against ωB97M-V": {"on_each_member's_sign": {"agree": 5, "disagree": 0}, "on_each_pair's_order": {"agree": 8, "disagree": 0, "too_close_to_tell": 2}, "mean_difference": 0.028, "mean_absolute_difference_as_percent_of_the_mean_size": 8.1, "mean_absolute_difference_in_changes_between_members_as_percent_of_their_mean_size": 10.4}, "CCSD(T) against ωB97M-V": {"on_each_member's_sign": {"agree": 5, "disagree": 0}, "on_each_pair's_order": {"agree": 8, "disagree": 0, "too_close_to_tell": 2}, "mean_difference": -0.034, "mean_absolute_difference_as_percent_of_the_mean_size": 6.7, "mean_absolute_difference_in_changes_between_members_as_percent_of_their_mean_size": 7.5}}}, {"quantity": "the threshold at 0 K of dissociative ionisation, in eV", "methods_and_checks": ["A threshold is the least energy that an electron has to bring for the parts at rest, with no barrier or resonance calculated, and a negative one means that the step gives out energy. Single points in PySCF, in a triple-zeta basis with diffuse functions (quadruple zeta for CCSD(T)), on ωB97X-D3(BJ) structures, with a shared spin–orbit shift and, unless the value is vertical, zero-point energy. A member may never have been made. Each ion has the lowest form that any start reached. Other isomers weren't searched for, and may lie lower. The check that follows covers only the members that are marked as within it. On 16 measured thresholds of dissociative ionisation (of halomethanes, three hydrides and three carbonyls), ωB97M-V is off by a mean of 0.25 eV (2.1%), which passes the limit of 3% that was set beforehand, as do its trends."], "members": [{"member": "e⁻ + MgCl(NCO) → MgCl⁺ + NCO + 2 e⁻", "ωB97M-V": 12.38, "PBE0-D3(BJ)": 12.39, "r²SCAN-D4": 12.34, "B2GP-PLYP-D3(BJ)": 12.55, "CCSD(T)": 12.49}, {"member": "e⁻ + AlCl(NCO) → AlCl⁺ + NCO + 2 e⁻", "ωB97M-V": 12.23, "PBE0-D3(BJ)": 12.38, "r²SCAN-D4": 12.37, "B2GP-PLYP-D3(BJ)": 12.43, "CCSD(T)": 12.38}, {"member": "e⁻ + SiCl(NCO) → SiCl⁺ + NCO + 2 e⁻", "ωB97M-V": 11.89, "PBE0-D3(BJ)": 12.11, "r²SCAN-D4": 12.1, "B2GP-PLYP-D3(BJ)": 12.09, "CCSD(T)": 12.02}, {"member": "e⁻ + SeCl(NCO) → SeCl⁺ + NCO + 2 e⁻", "ωB97M-V": 11.76, "PBE0-D3(BJ)": 11.78, "r²SCAN-D4": 11.64, "B2GP-PLYP-D3(BJ)": 11.82, "CCSD(T)": 11.83}, {"member": "e⁻ + TeCl(NCO) → TeCl⁺ + NCO + 2 e⁻", "ωB97M-V": 11.32, "PBE0-D3(BJ)": 11.32, "r²SCAN-D4": 11.17, "B2GP-PLYP-D3(BJ)": 11.38, "CCSD(T)": 11.36}], "agreement": {"margin": 0.05, "all methods": {"on_each_member's_sign": {"agree": 5, "disagree": 0}, "on_each_pair's_order": {"agree": 9, "disagree": 0, "too_close_to_tell": 1}}, "PBE0-D3(BJ) against ωB97M-V": {"on_each_member's_sign": {"agree": 5, "disagree": 0}, "on_each_pair's_order": {"agree": 9, "disagree": 0, "too_close_to_tell": 1}, "mean_difference": 0.08, "mean_absolute_difference_as_percent_of_the_mean_size": 0.7, "mean_absolute_difference_in_changes_between_members_as_percent_of_their_mean_size": 22.4}, "r²SCAN-D4 against ωB97M-V": {"on_each_member's_sign": {"agree": 5, "disagree": 0}, "on_each_pair's_order": {"agree": 9, "disagree": 0, "too_close_to_tell": 1}, "mean_difference": 0.008, "mean_absolute_difference_as_percent_of_the_mean_size": 1.1, "mean_absolute_difference_in_changes_between_members_as_percent_of_their_mean_size": 37.8}, "B2GP-PLYP-D3(BJ) against ωB97M-V": {"on_each_member's_sign": {"agree": 5, "disagree": 0}, "on_each_pair's_order": {"agree": 10, "disagree": 0}, "mean_difference": 0.138, "mean_absolute_difference_as_percent_of_the_mean_size": 1.2, "mean_absolute_difference_in_changes_between_members_as_percent_of_their_mean_size": 16.2}, "CCSD(T) against ωB97M-V": {"on_each_member's_sign": {"agree": 5, "disagree": 0}, "on_each_pair's_order": {"agree": 10, "disagree": 0}, "mean_difference": 0.1, "mean_absolute_difference_as_percent_of_the_mean_size": 0.8, "mean_absolute_difference_in_changes_between_members_as_percent_of_their_mean_size": 10.8}}}, {"quantity": "the threshold at 0 K of dissociative attachment, with the electron on what remains, in eV", "methods_and_checks": ["A threshold is the least energy that an electron has to bring for the parts at rest, with no barrier or resonance calculated, and a negative one means that the step gives out energy. Single points in PySCF, in a triple-zeta basis with diffuse functions (quadruple zeta for CCSD(T)), on ωB97X-D3(BJ) structures, with a shared spin–orbit shift and, unless the value is vertical, zero-point energy. A member may never have been made. Each ion has the lowest form that any start reached. Other isomers weren't searched for, and may lie lower. Thresholds of attachment aren't checked against measurements."], "members": [{"member": "e⁻ + MgCl(NCO) → MgCl⁻ + NCO", "ωB97M-V": 3.13, "PBE0-D3(BJ)": 3.06, "r²SCAN-D4": 3.16, "B2GP-PLYP-D3(BJ)": 3.32, "CCSD(T)": 3.2}, {"member": "e⁻ + AlCl(NCO) → AlCl⁻ + NCO", "ωB97M-V": 2.94, "PBE0-D3(BJ)": 2.98, "r²SCAN-D4": 3.07, "B2GP-PLYP-D3(BJ)": 3.2, "CCSD(T)": 2.99}, {"member": "e⁻ + SiCl(NCO) → SiCl⁻ + NCO", "ωB97M-V": 3.66, "PBE0-D3(BJ)": 3.37, "r²SCAN-D4": 3.25, "B2GP-PLYP-D3(BJ)": 3.65, "CCSD(T)": 3.5}, {"member": "e⁻ + SeCl(NCO) → SeCl⁻ + NCO", "ωB97M-V": 0.04, "PBE0-D3(BJ)": 0.16, "r²SCAN-D4": 0.07, "B2GP-PLYP-D3(BJ)": 0.17, "CCSD(T)": 0.06}, {"member": "e⁻ + TeCl(NCO) → TeCl⁻ + NCO", "ωB97M-V": 0.13, "PBE0-D3(BJ)": 0.23, "r²SCAN-D4": 0.15, "B2GP-PLYP-D3(BJ)": 0.3, "CCSD(T)": 0.19}], "agreement": {"margin": 0.05, "all methods": {"on_each_member's_sign": {"agree": 4, "disagree": 0, "too_close_to_tell": 1}, "on_each_pair's_order": {"agree": 10, "disagree": 0}}, "PBE0-D3(BJ) against ωB97M-V": {"on_each_member's_sign": {"agree": 4, "disagree": 0, "too_close_to_tell": 1}, "on_each_pair's_order": {"agree": 10, "disagree": 0}, "mean_difference": -0.02, "mean_absolute_difference_as_percent_of_the_mean_size": 6.3, "mean_absolute_difference_in_changes_between_members_as_percent_of_their_mean_size": 9.7}, "r²SCAN-D4 against ωB97M-V": {"on_each_member's_sign": {"agree": 4, "disagree": 0, "too_close_to_tell": 1}, "on_each_pair's_order": {"agree": 10, "disagree": 0}, "mean_difference": -0.04, "mean_absolute_difference_as_percent_of_the_mean_size": 6.3, "mean_absolute_difference_in_changes_between_members_as_percent_of_their_mean_size": 10.6}, "B2GP-PLYP-D3(BJ) against ωB97M-V": {"on_each_member's_sign": {"agree": 4, "disagree": 0, "too_close_to_tell": 1}, "on_each_pair's_order": {"agree": 10, "disagree": 0}, "mean_difference": 0.148, "mean_absolute_difference_as_percent_of_the_mean_size": 7.7, "mean_absolute_difference_in_changes_between_members_as_percent_of_their_mean_size": 5.9}, "CCSD(T) against ωB97M-V": {"on_each_member's_sign": {"agree": 4, "disagree": 0, "too_close_to_tell": 1}, "on_each_pair's_order": {"agree": 10, "disagree": 0}, "mean_difference": 0.008, "mean_absolute_difference_as_percent_of_the_mean_size": 3.6, "mean_absolute_difference_in_changes_between_members_as_percent_of_their_mean_size": 4.9}}}]}